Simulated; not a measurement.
{"formula": "La4BiSb2As", "space_group": "P2/m", "property": "Bader charges", "method": {"name": "r²SCAN+rVV10, with Bader's analysis of the density", "program": "our DFT code", "known_error": "In our tests on over 100 crystals, our DFT code's and VASP's mean charges of an element differed by 0.01 e in the median, and by about 0.3 e at most, in perchlorates, where our DFT code's match a calculation with all the electrons."}, "notes": ["A Bader charge is not an oxidation state: in a salt it's usually smaller, and in an alloy it also counts how the atoms share the space.", "Our own script averages the atoms' charges, and gives any maximum of the density on a bond between two like atoms of a non-metal or metalloid to those atoms.", "Electrons between the atoms, as in an electride, count as an atom's unless the density has a maximum there.", "The values leave out spin–orbit coupling."], "structure": {"cell": {"a": 7.92, "b": 4.569, "c": 7.931, "beta": 109.42}, "sites": [["La", "2m", 0.2415, 0, 0.739], ["La", "2n", 0.2475, 0.5, 0.2579], ["Bi", "1a", 0, 0, 0], ["Sb", "1e", 0.5, 0.5, 0], ["Sb", "1g", 0.5, 0, 0.5], ["As", "1f", 0, 0.5, 0.5]], "relaxed_in": "r²SCAN+rVV10", "starting_structure": "a calculated one from the Alexandria database"}, "values": {"mean_charges_e": {"La": 1.61, "Bi": -1.52, "Sb": -1.6, "As": -1.71}, "mean_basin_volumes_Å3": {"La": 24.3, "Bi": 45.0, "Sb": 44.7, "As": 39.0}}, "ground_state": {"method": "r²SCAN+rVV10", "program": "our DFT code", "energy_above_hull_meV_per_atom": 26, "magnetic_order": "none"}, "notes_on_the_results": {"notes": ["The remaining notes are on the crystal's structure and ground state.", "Spin–orbit coupling takes the ground state's density of states at the Fermi level from 0.06 to 0.09 per eV per atom."]}, "run_times": {"this_property": ["Our DFT code, r²SCAN+rVV10 single point with Bader charges (8 atoms, 336 k-points): 23 s on 16 vCPUs (AMD EPYC)."]}}